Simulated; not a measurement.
{"formula": "TlFe(PO4)2", "space_group": "C2/m", "property": "relaxed structure and formation energy", "method": {"name": "r²SCAN+U (U = 2.5 eV on Fe)", "program": "dft", "known_error": "On oxides and halides with a U in our tests, it missed measured formation enthalpies by 0.03 eV per atom and volumes by 1% on average. Its competing phases and elements may have used any of our builds. Put on one zero, their energies agreed within 0.13 meV per atom in nine of ten, but about one magnetic run in fifty ended in another state."}, "notes": ["A learned potential took the relaxation's first steps, and DFT finished it. No distortion of lower symmetry was looked for, except any that an order of spins or orbitals brings, so the crystal may be unstable against one.", "The values with spin–orbit coupling rest on a further run, with no atom moved and the spins started along c. All the others leave it out.", "The hull is built from a list of measured and predicted phases of these elements, in the same method. Most of those were relaxed by a learned potential and then loosely by DFT, which in a few left the potential's cell as it was.", "The energies of the metals with a U, and of O₂, F₂ and Cl₂, each have a shift that is fitted to measured formation enthalpies.", "A label such as O1 counts that element's sites, in the structure's order.", "Through its 6 O, Tl shares edges with 2 Fe, and corners with 6 P. Through its 6 O, Fe shares edges with 2 Tl, and corners with 6 P. Through its 4 O, P shares corners with 3 Tl and 3 Fe.", "The formation energy is relative to hcp Tl, Fe's fitted energy, black P (measured enthalpies usually start from red P or else from white P, which lies higher) and O₂'s fitted energy.", "Our list of phases has no other structure of this formula, so none was compared.", "Its gap is called direct or indirect in the zone of the magnetic cell, which is twice as large as the crystal's primitive cell and folds its bands.", "In our tests on oxides, the gap in r²SCAN with a U missed measured ones by 0.5 eV on average, and was about as often too wide as too narrow.", "r²SCAN+U can choose the wrong magnetic order, or give one to a crystal that really has none."], "values": {"formation_energy_eV_per_atom": -2.039, "energy_above_hull_meV_per_atom": 0, "band_gap_eV": 2.24, "gap_is_direct": false, "least_direct_gap_eV": 2.38, "density_g_per_cm3": 5.19, "volume_Å3_per_atom": 12.01, "magnetic_order": "antiferromagnetic", "kind_of_order_is_decided_in_this_method": true, "net_moment_μB_per_formula_unit": 0.0, "formation_energy_with_spin_orbit_eV_per_atom": -2.029, "band_gap_with_spin_orbit_eV": 2.24, "dimensions_of_bonding": 3, "is_polar": false, "nearest_neighbours_Å": {"P–O": 1.51, "Fe–O": 1.92, "Tl–O": 2.13}, "neighbours": {"Tl": "6 O (2 at 2.13 and 4 at 2.36 Å)", "Fe": "6 O (2 at 1.92 and 4 at 2.07 Å) [FeO₆ octahedron, angles 84 to 96°]", "P": "4 O (1 at 1.51, 1 at 1.54 and 2 at 1.56 Å)", "O1": "1 P at 1.51 Å and 1 Fe at 1.92 Å (P–O–Fe 142°)", "O2": "1 P at 1.54 Å and 1 Tl at 2.13 Å (P–O–Tl 127°)", "O3": "1 P at 1.56 Å, 1 Fe at 2.07 Å (P–O–Fe 131°) and 1 Tl at 2.36 Å"}, "shortest_distances_of_other_pairs_Å": {"Tl–Fe": 3.39}, "lowest_mixture_of_other_formulas": [{"formula": "TlPO4", "space_group": "Cmcm", "share_of_atoms": 0.5, "formation_energy_eV_per_atom": -1.863, "structure_is_from": "the Materials Project"}, {"formula": "FePO4", "space_group": "P-1", "share_of_atoms": 0.5, "formation_energy_eV_per_atom": -2.197, "structure_is_from": "the Materials Project"}], "energy_above_that_mixture_meV_per_atom": -9}, "structure": {"cell": {"a": 7.991, "b": 5.318, "c": 6.783, "beta": 91.23}, "sites": [["Tl", "2a", 0, 0, 0], ["Fe", "2c", 0, 0, 0.5], ["P", "4i", 0.3496, 0, 0.2661], ["O", "4i", 0.2333, 0, 0.4384], ["O", "4i", 0.263, 0, 0.0617], ["O", "8j", 0.0373, 0.2612, 0.7234]], "relaxed_in": "r²SCAN+U (U = 2.5 eV on Fe)", "before_relaxation": {"source": "a calculated one, made by putting other elements into a structure from the Materials Project or the Crystallography Open Database and relaxing it with the learned potential PET-OMat", "space_group": "C2/m", "cell": {"a": 8.142, "b": 5.362, "c": 6.894, "beta": 91.83}, "sites": [["Tl", "2a", 0, 0, 0], ["Fe", "2c", 0, 0, 0.5], ["P", "4i", 0.3457, 0, 0.2677], ["O", "4i", 0.2296, 0, 0.436], ["O", "4i", 0.2601, 0, 0.0632], ["O", "8j", 0.0418, 0.2616, 0.721]]}}, "notes_on_the_results": {"notes": ["The FePO₄ in the mixture lies 17 meV per atom below a measured form, which is in space group P3_121 (COD 1518115).", "Occupations of the d shells' natural orbitals, out of 1 for each spin, with U = 2.5 eV on Fe: Fe, majority 1.00 × 3, 0.99 × 2 and minority 0.24, 0.20, 0.12, 0.09, 0.05."]}, "run_times": {"relaxation_and_ground_state": ["r²SCAN+U single point, 11 runs: from 11 s (12 atoms, 60 k-points, light settings) to 42 s (24 atoms, 36 k-points, spin-polarised, light settings) on 4 vCPUs (Intel Xeon), summing to 4.8 min.", "r²SCAN+U single point, 4 runs (spin-polarised): from 7 s (12 atoms, 288 k-points) to 59 s (24 atoms, 144 k-points) on 16 vCPUs, summing to 93 s.", "r²SCAN+U relaxation, 2 runs (12 atoms, spin-polarised, 8 steps): 8 s (60 k-points) and 14 s (144 k-points) on 16 vCPUs (AMD EPYC).", "r²SCAN+U search for the lowest filling of the orbitals (12 atoms, 18 k-points, spin-polarised, light settings): 15 s on 4 vCPUs (Intel Xeon).", "r²SCAN+U single point with band energies, 3 runs (24 atoms, spin-polarised): from 21 s (144 k-points, bands at 63 k-points) to 28 s (144 k-points, bands at 133 k-points) on 16 vCPUs, summing to 72 s.", "r²SCAN+U+SOC single point with band energies (24 atoms, 24 k-points, bands at 11 k-points): 15 s on 16 vCPUs (AMD EPYC).", "Together these used 74 vCPU-minutes."]}}